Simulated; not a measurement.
{"formula": "RbCeAuSe3", "space_group": "Cmcm", "property": "relaxed structure and formation energy", "method": {"name": "r²SCAN+rVV10", "program": "dft", "known_error": "On compounds with a large volume per atom in our tests, it missed measured formation enthalpies by 0.06 eV per atom and volumes by 1.7% on average. Its competing phases and elements may have used any of our builds. Put on one zero, their energies agreed within 0.13 meV per atom in nine of ten, but about one magnetic run in fifty ended in another state."}, "notes": ["A learned potential took the relaxation's first steps, and DFT finished it. No distortion of lower symmetry was looked for, except any that an order of spins or orbitals brings, so the crystal may be unstable against one.", "The values with spin–orbit coupling rest on a further run, with no atom moved. All the others leave it out.", "The hull is built from a list of measured and predicted phases of these elements, in the same method. Most of those were relaxed by a learned potential and then loosely by DFT, which in a few left the potential's cell as it was.", "In our tests the cohesive energies of 22 transition metals missed by 0.4 eV per atom on average, and a compound carries its elements' errors in proportion.", "A label such as Se1 counts that element's sites, in the structure's order.", "The formation energy is relative to bcc Rb, fcc Ce, fcc Au and trigonal Se.", "Our list of phases has no other structure of this formula, so none was compared.", "r²SCAN leaves the 4f electron of trivalent Ce at the Fermi level, which can make an insulator a metal. A partly filled 4f shell has several states in r²SCAN, and a calculation can end in one that is up to 0.1 eV per atom above the lowest.", "With spin–orbit coupling a gap in r²SCAN+rVV10 is usually too narrow, so it needn't be nearer the real one than the gap without."], "caution": "Some of these results are doubtful; see the notes after them.", "structure": {"cell": {"a": 4.218, "b": 14.894, "c": 10.778}, "sites": [["Rb", "4c", 0, 0.252, 0.25], ["Ce", "4a", 0, 0, 0], ["Au", "4c", 0, 0.5426, 0.25], ["Se", "4c", 0, 0.9329, 0.25], ["Se", "8f", 0, 0.3714, 0.5446]], "relaxed_in": "r²SCAN+rVV10", "before_relaxation": {"source": "a calculated one, made by putting other elements into a structure from the Materials Project or the Crystallography Open Database and relaxing it with the learned potential PET-OMat", "space_group": "Cmcm", "cell": {"a": 4.271, "b": 15.57, "c": 10.859}, "sites": [["Rb", "4c", 0, 0.2503, 0.25], ["Ce", "4a", 0, 0, 0], ["Au", "4c", 0, 0.5388, 0.25], ["Se", "4c", 0, 0.9339, 0.25], ["Se", "8f", 0, 0.3774, 0.5456]]}}, "values": {"formation_energy_eV_per_atom": -1.392, "energy_above_hull_meV_per_atom": 0, "cohesive_energy_eV_per_atom": 4.24, "band_gap_eV": 0.71, "gap_is_direct": false, "least_direct_gap_eV": 0.73, "density_g_per_cm3": 6.47, "volume_Å3_per_atom": 28.21, "magnetic_order": "none", "formation_energy_with_spin_orbit_eV_per_atom": -1.395, "band_gap_with_spin_orbit_eV": 0.58, "least_direct_gap_with_spin_orbit_eV": 0.63, "dimensions_of_bonding": 3, "is_polar": false, "nearest_neighbours_Å": {"Au–Se": 2.56, "Ce–Se": 2.87, "Rb–Se": 3.42}, "neighbours": {"Rb": "8 Se (2 at 3.42, 4 at 3.57 and 2 at 3.64 Å)", "Ce": "6 Se (2 at 2.87 and 4 at 2.89 Å) and 4 Au at 3.48 Å [CeSe₆ octahedron, angles 86 to 94°]", "Au": "4 Se (2 at 2.56 and 2 at 2.67 Å) and 4 Ce at 3.48 Å [AuSe₄ tetrahedron, angles 104 to 120°]", "Se1": "2 Au at 2.67 Å, 2 Ce at 2.87 Å and 2 Rb at 3.42 Å", "Se2": "1 Au at 2.56 Å, 2 Ce at 2.89 Å and 3 Rb (2 at 3.57 and 1 at 3.64 Å)"}, "shortest_distances_of_other_pairs_Å": {"Rb–Au": 3.76}, "lowest_mixture_of_other_formulas": [{"formula": "RbCe2Se6", "space_group": "Immm", "share_of_atoms": 0.375, "formation_energy_eV_per_atom": -1.583, "structure_is_by_analogy": true}, {"formula": "RbCeSe2", "space_group": "R-3m", "share_of_atoms": 0.333, "formation_energy_eV_per_atom": -2.017, "structure_is_from": "the Materials Project"}, {"formula": "RbAuSe2", "space_group": "P4/mbm", "share_of_atoms": 0.167, "formation_energy_eV_per_atom": -0.691, "structure_is_by_analogy": true}, {"formula": "Au", "share_of_atoms": 0.125}], "energy_above_that_mixture_meV_per_atom": -11}, "notes_on_the_results": {"notes": ["Through its 6 Se, Ce shares edges with 2 Ce and 4 Au, and corners with 2 Ce (Ce–Se–Ce 139°). Through its 4 Se, Au shares edges with 4 Ce, and corners with 2 Au (Au–Se–Au 104°). That count leaves out Rb.", "The relaxed crystal is itself among the listed phases, one built by analogy with a form of RbAuUSe₃.", "No moments survive from a start with parallel spins.", "The band gap is indirect, from Γ to the zone-boundary point k = (0.5, 0.5, 0). The least direct gap lies at the zone-boundary point k = (0, 1, 0). Here k is in the reciprocal axes of the conventional cell.", "At its size, the gap in r²SCAN+rVV10 is typically 20 to 40% too narrow, by our tests, and can be under half the real one.", "Its Ce comes out tetravalent, with no moment, which is doubtful in a compound without N, O, F or Cl: in our tests Ce was trivalent in all 30 such compounds that had a gap and a measured structure, though most of their formulas ask for that. So the real crystal, if it exists, may have moments on Ce, and then a narrower gap or none, whatever the method's usual error."]}, "run_times": {"relaxation_and_ground_state": ["r²SCAN+rVV10 single point, 4 runs (12 atoms): from 16 s (160 k-points) to 28 s (120 k-points) on 4 vCPUs, summing to 78 s.", "r²SCAN+rVV10 relaxation (12 atoms, 81 k-points, 7 steps): 17 s on 16 vCPUs (Intel Xeon).", "r²SCAN+rVV10 single point with band energies, 2 runs (12 atoms, 80 k-points): 5 s (bands at 24 k-points) and 8 s (bands at 100 k-points) on 16 vCPUs (AMD EPYC).", "r²SCAN+rVV10+SOC single point with band energies, 2 runs (12 atoms, 48 k-points): 10 s (bands at 12 k-points) and 29 s (with a search for the band edges over many further k-points) on 16 vCPUs.", "Together these used 24 vCPU-minutes."]}}